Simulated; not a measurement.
{"formula": "HfSiO4", "space_group": "I4_1/amd", "property": "a dopant's or impurity's charge states, levels and formation energy", "of": {"defect": "P on Si's site"}, "series": ["Guests on Si's site in HfSiO4 (I4_1/amd)", "P on Si's site in different crystals"], "results": {"r²SCAN": {"method": {"name": "r²SCAN supercell at one k-point, searched from several starting structures in PBEsol, with more supplied afterwards, corrected for its size, and set against HSE06's band edges, with the energies of the states that are stable or nearly so from a larger supercell of 252 atoms", "program": "VASP 6.6.1 for the supercells and the alignment of the band edges, and our DFT code for the host's permittivities, gap in HSE06 and competing phases, with our own scripts for the search, the relaxations and the size correction", "known_error": "As it's run here, 16 levels of single donors were 0.12 eV from measured ones on average, or 39% of their mean depth. It gave no value for 4 more, which may be the harder ones. The tests of the method as it's run here weren't blind: the calculation, and our rules for which values count, were refined after results on those cases had been seen, though nothing was fitted to them. With earlier builds and no larger supercell, a blind test missed our pass mark on 20 donors, whose depths were 0.15 eV from measured ones on average (75% of the mean depth). Formation energies were checked only for 8 interstitial 3d metals in Si, and were 0.43 eV (16%) from measured ones on average, and mostly too low.", "formation_energies": "They are VASP's, all raised by 0.05 eV, which is our DFT code's difference from it on single points at a charge of +1, each with its own elements. That is because VASP's PAW files here are lighter."}, "values": {"host_band_gap_in_HSE06_eV": 7.25, "stable_charges": [1, -1], "further_charges_may_be_stable": true, "transition_levels": [{"charges": "+1/-1", "above_valence_band_eV": 5.64, "below_conduction_band_eV": 1.61}], "formation_energy_with_fermi_level_at_valence_band_top_eV": {"+1": -3.88, "-1": 7.39}, "formation_energy_with_fermi_level_in_mid_gap_eV": -0.26, "growth_for_these_energies": {"favours_the_defect": "most", "chemical_potentials_from_elements_at_0_K_eV": {"P": 0.0, "Si": -2.22}, "in_equilibrium_with": ["elemental P", "solid Hf₂O(PO₄)₂ from the Materials Project", "solid HfO₂ from the Materials Project"]}}, "bader_charges": {"method": "Bader's partition of r²SCAN's density in our DFT code, on VASP's structures and spins, in units of e. They are usually much smaller than formal charges.", "by_the_cell's_charge": {"+1": {"guest": 3.9, "atom_that_it_replaces": 3.32, "nearest_neighbours": [{"element": "O", "count": 4, "mean_charge": -1.53, "in_the_perfect_crystal": -1.53}]}, "−1": {"guest": 2.37, "atom_that_it_replaces": 3.32, "nearest_neighbours": [{"element": "O", "count": 3, "mean_charge": -1.5, "in_the_perfect_crystal": -1.53}]}, "−3": {"guest": 1.02, "atom_that_it_replaces": 3.32, "nearest_neighbours": [{"element": "O", "count": 2, "mean_charge": -1.48, "in_the_perfect_crystal": -1.53}]}, "−5": {"guest": -0.28, "atom_that_it_replaces": 3.32, "nearest_neighbours": [{"element": "O", "count": 1, "mean_charge": -1.47, "in_the_perfect_crystal": -1.53}]}}}, "second_code": {"method": "Our DFT code repeated the stable states in r²SCAN as single points on VASP's structures and spins, with its own PAW files and its own energies of the elements. It then searched each for a lower electronic state, with the spin free and the atoms held. The structures, the band edges, any change in a larger supercell and any hydrogen-like estimate are taken from the first calculation, so those aren't checked.", "levels_above_valence_band": {"(+1/−1)": {"VASP_eV": 5.64, "dft_eV": 5.68, "difference_as_percent_of_the_gap": 0.6}}, "formation_energy_from_the_elements_in_mid_gap": {"VASP_eV": 1.92, "dft_eV": 1.97, "difference_as_percent": 2.5}, "search_by_charge": {"+1": "It found no state more than 0.05 eV lower.", "−1": "It found no state more than 0.05 eV lower.", "−3": "It found no state more than 0.05 eV lower.", "−5": "It found no state more than 0.05 eV lower."}}, "g0w0": {"method": "Our DFT code ran G₀W₀ from r²SCAN, without spin–orbit coupling, on the host's own cell, with a k-mesh of 3×3×3, and on the defect's closed shells, with the supercell's 96 sites and one k-point. A closed shell's quasiparticle gives the level with the atoms held, and our own code corrects that for the cell's size, taking its charge as a point. VASP's energy of the relaxation that follows is added where an electron leaves, and subtracted where one arrives. A level that takes several electrons at once is the mean of its steps. These levels weren't converged in the cell's size or checked against measurements, and a d or f level can depend strongly on the functional from which G₀W₀ starts.", "host's_gap_eV": 8.12, "levels": {"(+1/−1)": {"r²SCAN's_level_as_percent_of_HSE06's_gap": 78, "G₀W₀'s_level_above_its_valence_band_eV": 6.23, "as_percent_of_its_gap": 77, "steps": [{"from_charge": 1, "to_charge": 0, "G₀W₀'s_level_with_the_atoms_held_eV": 7.76, "r²SCAN's_relaxation_energy_eV": 0.35}, {"from_charge": -1, "to_charge": 0, "G₀W₀'s_level_with_the_atoms_held_eV": 2.28, "r²SCAN's_relaxation_energy_eV": 2.76, "change_in_a_larger_supercell_eV": 0.01}]}}}}, "HSE06": {"method": {"name": "HSE06 supercell at one k-point, with the atoms relaxed from where r²SCAN left them after a search in PBEsol, and from the structures that were supplied afterwards, and corrected for its size, with r²SCAN's changes of energy in a larger supercell of 252 atoms", "program": "Our DFT code, after the semilocal runs in VASP 6.6.1, with our own scripts for the search, the relaxations and the size correction", "known_error": "As it's run here, 19 levels of single donors were 0.10 eV from measured ones on average, or 32% of their mean depth. It gave no value for 1 more, which may be the harder ones. The tests of the method as it's run here weren't blind: the calculation, and our rules for which values count, were refined after results on those cases had been seen, though nothing was fitted to them. With an earlier build of VASP, no larger supercell and the atoms held, a blind test missed our pass mark on 20 donors, whose depths were 0.13 eV from measured ones on average (59% of the mean depth)."}, "values": {"host_band_gap_eV": 7.25, "stable_charges": null, "transition_levels": [{"charges": "+1/-1", "above_valence_band_eV": 5.74, "below_conduction_band_eV": 1.51}, {"charges": "-1/-3", "above_valence_band_eV": null, "below_conduction_band_eV": null}, {"charges": "-3/-5", "above_valence_band_eV": null, "below_conduction_band_eV": null}]}}, "DD-RSH-CAM": {"method": {"name": "DD-RSH-CAM supercell at one k-point, with the atoms relaxed from where r²SCAN left them after a search in PBEsol, and from the structures that were supplied afterwards, and corrected for its size, with r²SCAN's changes of energy in a larger supercell of 252 atoms", "program": "Our DFT code, after the semilocal runs in VASP 6.6.1, with our own scripts for the search, the relaxations and the size correction", "known_error": "As it's run here, 20 levels of single donors were 0.15 eV from measured ones on average, or 50% of their mean depth, and mostly too deep. The tests of the method as it's run here weren't blind: the calculation, and our rules for which values count, were refined after results on those cases had been seen, though nothing was fitted to them. With an earlier build of VASP, no larger supercell and the atoms held, a blind test missed our pass mark on 17 donors, whose depths were 0.19 eV from measured ones on average (79% of the mean depth)."}, "values": {"host_band_gap_eV": 8.89, "stable_charges": null, "transition_levels": [{"charges": "+1/-1", "above_valence_band_eV": 6.94, "below_conduction_band_eV": 1.95}, {"charges": "-1/-3", "above_valence_band_eV": null, "below_conduction_band_eV": null}, {"charges": "-3/-5", "above_valence_band_eV": null, "below_conduction_band_eV": null}]}}}, "agreement": "This defect has no settled list of stable charges in HSE06 or DD-RSH-CAM, so the functionals aren't compared on those, or on whether it has donor or acceptor levels. The one level that can be compared is (+1/−1): r²SCAN, HSE06 and DD-RSH-CAM put it 78%, 79% and 78% of the way up their gaps, and differ by 1% of the gap. Levels that aren't settled in HSE06 and DD-RSH-CAM are left out of this comparison, and may differ more. These results aren't independent: they share the structures that were supplied, the hybrids otherwise start from r²SCAN's structures and spins, or from each other's, and try no other charge, and r²SCAN takes HSE06's band edges.", "formation_energy_from_the_elements_in_mid_gap": {"about": "The guest comes from its element at 0 K, and any atom that it replaces returns to its own, so no compound limits their chemical potentials. The Fermi level is in the middle of HSE06's gap, and each method has its own lowest charge there. The elements have r²SCAN's structures and magnetic orders in each method, but for weak moments and moves worth under 0.05 eV, and any change that r²SCAN found in a larger supercell is added in each. Unless it's noted otherwise, the r²SCAN and rev-vdW-DF2 values are VASP's, shifted by our DFT code's difference from it on single points in r²SCAN. The HSE06 value comes from the same code and supercells as its levels, with no dispersion forces. The rev-vdW-DF2 value comes from single points in VASP on r²SCAN's structures and spins, at each charge within 0.5 eV of the lowest in r²SCAN. HSE06's and rev-vdW-DF2's formation energies haven't been checked against measurements.", "r²SCAN": {"program": "VASP, shifted towards our DFT code", "charge": 1, "energy_eV": 1.97}, "HSE06": {"program": "our DFT code", "charge": 1, "energy_eV": 1.76, "by_charge_with_fermi_level_at_valence_band_top_eV": {"+1": -1.86, "−1": 9.62}}, "rev-vdW-DF2": {"program": "VASP, shifted towards our DFT code", "charge": 1, "energy_eV": 2.05}, "agreement": {"on_the_sign": "they agree", "spread_eV": 0.29, "spread_as_percent_of_the_mean_size": 15}}, "explaining_quantities": {"about": "These are for the first supercell, and the charges that came out stable, except those whose energy is only an estimate. Each functional relaxes from the last one's structure, and stops once it's predicted to gain under 8 meV more (16 in r²SCAN, after its first step), so distances may be a few hundredths of an Å off its own minimum, or still the last one's. One k-point can split bonds that should be equal, by as much as 6% for a soft centre in a narrow gap, and so a splitting of that size doesn't show a real distortion. A guest's move off its site may be false too. Orbitals are Kohn–Sham ones at the supercell's one k-point, which misses the band edges, and count from that functional's own valence-band top with no correction for the cell's charge, so they aren't transition levels. The nearest atoms needn't all be bonded.", "host_band_edges_on_r²SCAN's_structure_with_the_mean_potentials_aligned": {"r²SCAN": {"valence_band_top_eV": 0.0, "conduction_band_bottom_eV": 5.95}, "HSE06": {"valence_band_top_eV": -0.82, "conduction_band_bottom_eV": 6.43}}, "host_static_permittivity_in_r²SCAN_principal_values": [11.6, 11.6, 11.6], "r²SCAN": {"moments_and_shares": "within VASP's atomic spheres", "nearest_atoms_of_the_replaced_atom_Å": {"O": [1.63, 1.63, 1.63, 1.63]}, "by_charge": {"+1": {"no_atom_moved_in_this_functional": true, "nearest_atoms_Å": {"O": [1.54, 1.54, 1.54, 1.54]}, "guest_off_its_site_Å": 0.0, "largest_move_of_a_host_atom_Å": 0.1, "the_cell's_moment_μB": 0, "highest_filled_orbital": {"eV": -0.06, "percent_on_the_guest": 0}, "lowest_empty_orbital": {"eV": 5.87, "percent_on_the_guest": 1}}, "-1": {"nearest_atoms_Å": {"O": [1.56, 1.59, 1.59], "Si": [2.33]}, "guest_off_its_site_Å": 1.08, "largest_move_of_a_host_atom_Å": 0.22, "the_cell's_moment_μB": 0, "highest_filled_orbital": {"eV": 1.85, "percent_on_the_guest": 26}, "lowest_empty_orbital": {"eV": 5.91, "percent_on_the_guest": 0}}, "-3": {"is_settled": false, "nearest_atoms_Å": {"O": [1.61, 1.62, 2.41], "Si": [2.27]}, "guest_off_its_site_Å": 1.84, "largest_move_of_a_host_atom_Å": 0.61, "the_cell's_moment_μB": 0, "highest_filled_orbital": {"eV": 3.0, "percent_on_the_guest": 31}, "lowest_empty_orbital": {"eV": 5.95, "percent_on_the_guest": 1}}, "-5": {"is_settled": false, "nearest_atoms_Å": {"O": [1.65, 2.25], "Si": [2.11], "Hf": [2.48]}, "guest_off_its_site_Å": 2.21, "largest_move_of_a_host_atom_Å": 0.76, "the_cell's_moment_μB": 0, "highest_filled_orbital": {"eV": 3.25, "percent_on_the_guest": 28}, "lowest_empty_orbital": {"eV": 5.94, "percent_on_the_guest": 0}}}}, "HSE06": {"moments_and_shares": "Hirshfeld's and Voronoi's, in our DFT code", "nearest_atoms_of_the_replaced_atom_Å": {"O": [1.62, 1.62, 1.62, 1.62]}, "by_charge": {"+1": {"is_settled": false, "nearest_atoms_Å": {"O": [1.53, 1.53, 1.53, 1.53]}, "guest_off_its_site_Å": 0.0, "largest_move_of_a_host_atom_Å": 0.1, "the_cell's_moment_μB": 0, "highest_filled_orbital": {"eV": -0.05, "percent_on_the_guest": 0}, "lowest_empty_orbital": {"eV": 7.16, "percent_on_the_guest": 1}}, "-1": {"is_settled": false, "nearest_atoms_Å": {"O": [1.56, 1.58, 1.58], "Si": [2.3]}, "guest_off_its_site_Å": 1.1, "largest_move_of_a_host_atom_Å": 0.22, "the_cell's_moment_μB": 0, "highest_filled_orbital": {"eV": 2.08, "percent_on_the_guest": 30}, "lowest_empty_orbital": {"eV": 7.2, "percent_on_the_guest": 1}}, "-3": {"is_settled": false, "nearest_atoms_Å": {"O": [1.61, 1.62, 2.41], "Si": [2.26]}, "guest_off_its_site_Å": 1.85, "largest_move_of_a_host_atom_Å": 0.61, "the_cell's_moment_μB": 0, "highest_filled_orbital": {"eV": 3.36, "percent_on_the_guest": 38}, "lowest_empty_orbital": {"eV": 7.21, "percent_on_the_guest": 2}}, "-5": {"is_settled": false, "nearest_atoms_Å": {"O": [1.65, 2.25], "Si": [2.11], "Hf": [2.47]}, "guest_off_its_site_Å": 2.21, "largest_move_of_a_host_atom_Å": 0.76, "the_cell's_moment_μB": 0, "highest_filled_orbital": {"eV": 3.62, "percent_on_the_guest": 38}, "lowest_empty_orbital": {"eV": 7.2, "percent_on_the_guest": 1}}}}, "DD-RSH-CAM": {"moments_and_shares": "Hirshfeld's and Voronoi's, in our DFT code", "nearest_atoms_of_the_replaced_atom_Å": {"O": [1.61, 1.61, 1.61, 1.61]}, "by_charge": {"+1": {"is_settled": false, "nearest_atoms_Å": {"O": [1.52, 1.52, 1.52, 1.52]}, "guest_off_its_site_Å": 0.0, "largest_move_of_a_host_atom_Å": 0.1, "the_cell's_moment_μB": 0, "highest_filled_orbital": {"eV": -0.04, "percent_on_the_guest": 0}, "lowest_empty_orbital": {"eV": 8.81, "percent_on_the_guest": 1}}, "-1": {"is_settled": false, "nearest_atoms_Å": {"O": [1.55, 1.57, 1.57], "Si": [2.3]}, "guest_off_its_site_Å": 1.1, "largest_move_of_a_host_atom_Å": 0.22, "the_cell's_moment_μB": 0, "highest_filled_orbital": {"eV": 2.49, "percent_on_the_guest": 32}, "lowest_empty_orbital": {"eV": 8.84, "percent_on_the_guest": 0}}, "-3": {"is_settled": false, "nearest_atoms_Å": {"O": [1.59, 1.6, 2.39], "Si": [2.26]}, "guest_off_its_site_Å": 1.84, "largest_move_of_a_host_atom_Å": 0.6, "the_cell's_moment_μB": 0, "highest_filled_orbital": {"eV": 3.91, "percent_on_the_guest": 40}, "lowest_empty_orbital": {"eV": 8.87, "percent_on_the_guest": 1}}, "-5": {"is_settled": false, "nearest_atoms_Å": {"O": [1.63, 2.23], "Si": [2.11], "Hf": [2.47]}, "guest_off_its_site_Å": 2.22, "largest_move_of_a_host_atom_Å": 0.74, "the_cell's_moment_μB": 0, "highest_filled_orbital": {"eV": 4.13, "percent_on_the_guest": 40}, "lowest_empty_orbital": {"eV": 8.85, "percent_on_the_guest": 1}}}}}, "structure": {"host": {"relaxed_in": "r²SCAN", "relaxed_by": "our DFT code", "origin_choice": 2, "cell": {"a": 6.581, "c": 5.971}, "sites": [["Hf", "4a", 0, 0.75, 0.125], ["Si", "4b", 0, 0.25, 0.375], ["O", "16h", 0, 0.0654, 0.1948]], "starting_structure": "a measured one from the Crystallography Open Database"}, "defect_in_r²SCAN": {"supercell_vectors_Å": [[6.581, -6.581, 5.971], [6.581, 6.581, 5.971], [-6.581, -6.581, 5.971]], "the_16_nearest_atoms_from_the_guest_by_charge_Å": {"+1": [["O", 0.0, -1.18, -1.0], ["O", -1.18, 0.0, 0.99], ["O", 0.0, 1.18, -0.99], ["O", 1.18, -0.01, 0.99], ["Hf", 0.0, 0.0, -3.02], ["Hf", 0.0, 0.0, 3.02], ["O", -2.05, 0.0, -2.56], ["O", 0.0, 2.05, 2.56], ["O", 2.05, 0.0, -2.56], ["O", 0.0, -2.05, 2.56], ["O", 1.22, -3.29, 0.41], ["O", 3.29, 1.21, -0.41], ["O", -1.21, -3.29, 0.41], ["O", -3.29, 1.22, -0.41], ["O", -3.29, -1.22, -0.41], ["O", 3.3, -1.22, -0.41]], "-1": [["O", -0.25, 0.0, 1.54], ["O", 0.87, -1.18, -0.61], ["O", 0.87, 1.18, -0.61], ["Si", -2.11, 0.0, -0.98], ["O", -1.09, 0.0, -2.32], ["O", -2.45, 1.25, 0.08], ["O", -2.45, -1.25, 0.08], ["O", 2.25, 0.0, 1.7], ["Hf", 1.02, 0.0, -2.65], ["Hf", -2.4, 0.0, 2.0], ["O", -0.25, 3.28, 0.88], ["O", -0.25, -3.28, 0.88], ["Hf", 1.09, 0.0, 3.32], ["Hf", 0.97, 3.29, -1.02], ["Hf", 0.97, -3.29, -1.02], ["O", 3.05, 0.0, -2.12]], "-3, not settled": [["O", -1.4, -0.28, -0.75], ["O", -0.1, 0.87, 1.36], ["Si", 1.69, 1.01, -1.12], ["O", 2.41, -0.11, -0.04], ["Hf", 1.71, -2.09, 0.31], ["O", 0.64, 1.14, -2.44], ["O", -0.34, -2.66, 0.73], ["O", 0.58, -2.23, -1.63], ["O", -1.44, 2.28, -0.97], ["Hf", 1.96, 1.09, 1.85], ["O", 1.88, 2.31, -0.1], ["Hf", -1.51, -2.34, -1.21], ["O", 1.8, -1.01, 2.24], ["Hf", -1.48, 1.13, -2.62], ["O", -2.71, 1.0, 1.52], ["Si", -1.52, -2.37, 1.79]], "-5, not settled": [["O", -1.52, -0.16, -0.63], ["Si", 1.46, 1.15, -0.99], ["O", 2.23, 0.11, 0.2], ["Hf", 1.47, -1.95, 0.45], ["Hf", 1.35, 1.2, 1.89], ["O", -0.63, -2.42, 0.89], ["O", -0.53, 1.82, 1.87], ["O", 0.34, 1.47, -2.29], ["O", 0.2, -2.36, -1.55], ["O", 1.59, 2.51, -0.03], ["O", 1.51, -0.89, 2.41], ["Hf", -1.81, -2.17, -1.06], ["O", -1.8, 2.46, -0.8], ["Hf", -1.75, 1.31, -2.42], ["Si", -1.81, -2.14, 1.94], ["O", -1.69, -0.9, 2.98]]}}}, "notes": {"on all the methods": ["Charges from +1 to −5 were calculated, in a supercell of 96 atoms whose images lie 11.1 Å apart. There, at one mean-value k-point, away from Γ, VASP relaxed 67 defect structures with PBEsol, and then, with r²SCAN, the best at each charge that the defect held. A relaxation stops, often at its first step in the second functional, once it is predicted to gain under 4 meV more in the first or 8 meV in the second (16 after its first step), and that gain is counted. One that runs out of steps may have up to 50 meV left. The size correction (after Kumagai and Oba) uses a static permittivity of 11.6. Of the structures in PBEsol, 40 began from random distortions, at charges of +1, −1, −2 and −3, and one of these came to no usable end. Where PBEsol left other forms near the best there, the lowest few were relaxed in r²SCAN too. Last, six in PBEsol began from the best structure of a nearby charge, which led to a lower state at a charge of 0. That stage, with its finds carried to nearby charges, lowered the first supercell's own state by 0.12 eV at 0. After all that, three more structures were supplied, since other runs of ours suggested a lower state or a further stable charge. At −3, −4 and −5 there were three from a separate search of ours for the same defect, in r²SCAN and HSE06, whose moves of the atoms were copied from a wider supercell. Each was relaxed in r²SCAN in the first supercell and, if it was sound there, in the larger one, which decides. That lowered r²SCAN's own state by 0.64 eV at −3. At −4 and −5 it gave the only state that the defect holds by itself in r²SCAN. This study's search in PBEsol hadn't reached −4 and −5. No such find was supplied at other charges, whose changes in the larger supercell stay as they were.", "At a charge of −5 it has moved so far that it is really an interstitial beside a vacancy.", "Only the nearest neighbours are listed, so longer bonds may be left out.", "Every value leaves out spin–orbit coupling, which in r²SCAN hardly changes the host's gap.", "The host was relaxed with its symmetry kept. On a coarser k-mesh that both codes took, VASP's gap with the supercell's PAW files differs from our DFT code's in HSE06 by −0.108 eV (−1.5%), and in DD-RSH-CAM by −0.195 eV (−2.2%). The conduction-band bottom is set by our DFT code's gap, so depths below it from VASP's cells would change by as much against VASP's own.", "DD-RSH-CAM's share of exact exchange comes from the electronic permittivity in r²SCAN, and wasn't made self-consistent. Fitted to the screening in the random-phase approximation on r²SCAN's bands, its inverse range is 1.49 Å⁻¹.", "The search can still miss a lower structure. In 91 settled defects of a random sample, twelve further random starting structures at each charge that they held lowered the least energy at some Fermi level by over 0.1 eV in 11, in r²SCAN's first supercell. The median of those falls was 0.4 eV (17% of the gap), and the largest 1.9 eV. Counting unstable charges too, 27 of 424 states fell by over 0.1 eV. This record's values include no such further random structures.", "At a charge of 0, the search's last stage replaced its earlier state, for a gain of under 0.5 eV. That earlier state could still be the lower in a larger supercell or a hybrid.", "To scale any error here, 0.1 eV is 1.4% of this crystal's gap in HSE06. The tests and other runs of ours that the methods' notes cite mostly used earlier builds of the programs."], "on r²SCAN": ["Aligned by the mean electrostatic potential, HSE06's valence-band top lies 0.82 eV below r²SCAN's, and its conduction-band bottom 0.48 eV above r²SCAN's, whose gap is 5.95 eV with the supercell's settings. Unless it is said below, a deep level stays put while those edges move, so its depth changes by that edge's shift.", "With r²SCAN, VASP also relaxed the states that are stable or nearly so in a larger supercell, of 252 atoms whose images lie 14.5 Å apart, and corrected them likewise. That changed their energies by −0.01 eV at +1, 0.00 eV at 0, −0.02 eV at 0 with the electron trapped, +0.01 eV at −1, +0.07 eV at −2, +0.06 eV at −3, +0.15 eV at −4 and +0.22 eV at −5. The results include those changes, while the structures and the relaxation that follows a capture are the first cell's. Any other charge takes the change of the nearest one that was repeated without a trapped carrier. Counting from the valence-band top, the first cell alone gave (+1/−1) at 5.63 eV; (−1/−3) at 6.43 eV; (−3/−5) at 6.70 eV. Not all of that is settled.", "The level (+1/−1) takes more than one electron at once (negative U), and there the charge 0 lies 0.40 eV higher with its electron self-trapped (and its self-interaction taken out).", "At a charge of +1, it has 4 O at 1.54 Å, where Si had 4 O at 1.62 Å. At a charge of −1, it has 3 O at 1.56 to 1.59 Å, where Si had 4 O at 1.62 Å (of which 1 O is now 2.82 Å away), and lies 1.1 Å off the site. At a charge of −3, it has 2 O at 1.61 Å, where Si had 4 O at 1.62 Å (of which 2 O are now 2.87 to 3.27 Å away), and lies 1.8 Å off the site. At a charge of −5, it has 1 O at 1.65 Å, where Si had 4 O at 1.62 Å (of which 3 O are now 2.66 to 3.66 Å away), and lies 2.2 Å off the site, and 2 O atoms have moved 0.7 to 0.8 Å off their sites.", "The following capture's numbers are only for information, and aren't settled, since one of its two states is never stable. At a charge of 0 the defect can capture a hole from the valence-band top, which frees 6.04 eV. The atoms then move, by 3.4 amu^½ Å in mass-weighted distance, and give 3.04 eV to phonons, so the emission peaks at 3.00 eV. Of that relaxation, 0.37 eV is the correction for the cell's size, mostly for the ions' polarisation beyond it. The motion and its forces are only those within the cell. By the forces that set off that motion, the phonons' mean energy is 64 meV, and so the Huang–Rhys factor is 48. That makes the band 1.04 eV wide at half its height in the cold, and 1.13 eV at 300 K. The two states' parabolas cross 0.74 eV up, which is the classical barrier to capture without light. Any error in HSE06's gap passes into these energies. This capture is at the level (+1/0), 6.04 eV above the valence-band top and 1.21 eV below the conduction-band bottom. That isn't among the levels above, since the state at a charge of 0 misses being stable by 0.40 eV where it comes nearest. In that state the electron traps itself. 32% of its orbital is on one P, with 45% in all on two O nearby. The P's 4 bonds to O, of 1.54 Å, lengthen by between 0.06 and 0.15 Å. The P moves 0.25 Å relative to those neighbours.", "At a charge of +1 at least one starting structure didn't settle, or moved atoms too far out for this cell, and is left out. At a charge of −5 the correction for the cell's size is 3.4 eV. It takes the charge as a point, and hasn't been tested here at so high a charge, so what rests on that state is less sure than usual. The study stops at a charge of −5, though the defect may have room for more electrons. So a level may be missing, and the formation energy too high where the Fermi level is high.", "At a charge of −3, but for the move of the conduction-band bottom to HSE06's, electrons are bound hardly more deeply than in the perfect crystal, if at all, and may lie on the host. So that charge isn't counted. At a charge of −5, but for the move of the conduction-band bottom to HSE06's, electrons are bound hardly more deeply than in the perfect crystal, if at all, and may lie on the host. So that charge isn't counted. Whether a charge more negative than −1 is stable isn't known, since that turns on an energy that this method can't give.", "These numbers aren't settled, and are only for information. With the Fermi level at the valence-band top, the formation energy came out at 14.46 eV at a charge of −2, 20.30 eV at −3, 27.43 eV at −4 and 33.87 eV at −5. Counted from the valence-band top, the runs put the level (−1/−3) at 6.46 eV and the level (−3/−5) at 6.78 eV.", "With the Fermi level at the valence-band top, the formation energy is 2.16 eV at a charge of 0. By these runs that charge is never stable.", "O₂ is taken as no richer than at 1000 K and 1 bar, and all else is at 0 K. With the Fermi level less than 3.88 eV above the valence-band top its energy is below zero, so it would form until it had pushed the Fermi level back.", "HSE06 often makes so wide a gap too narrow, by a few tenths of an eV or, in the widest, by over 2 eV, so levels may lie further from one edge or both than is given, and one just inside the true gap may be missed. The edges' error also passes into the formation energies of charged states, and of those with a shallow or localised carrier.", "The chemical potentials rest on energies at 0 K in r²SCAN, by our DFT code, of the elements, the host and any competing phases, each relaxed within its symmetry and searched for lower magnetic states in small cells. Those phases were picked from lists of known and predicted crystals by earlier calculations and learned potentials' estimates, so one may have been missed. Unmeasured cells that seem to be only the host with a little of the guest weren't counted."], "on HSE06": ["Our DFT code then relaxed the perfect cell and nine of the defect's structures in HSE06, on the same lattice. The perfect cell's atoms moved by up to 0.01 Å, which gained 0.07 eV, and the defect's structures were given the same moves beforehand. The valence-band top and the gap of 7.24 eV are HSE06's by our DFT code for the crystal's own cell, whose atoms were relaxed likewise, but on a k-mesh and with its symmetry kept. That hardly changed the gap.", "The study in r²SCAN has these doubts. At a charge of −3, but for the move of the conduction-band bottom to HSE06's, electrons are bound hardly more deeply than in the perfect crystal, if at all, and may lie on the host. So that charge isn't counted. At a charge of −5, but for the move of the conduction-band bottom to HSE06's, electrons are bound hardly more deeply than in the perfect crystal, if at all, and may lie on the host. So that charge isn't counted. Whether a charge more negative than −1 is stable isn't known, since that turns on an energy that this method can't give. The hybrid started only from what was supplied, and from that study's structures, so a level beside a charge of −3 and −5 isn't settled here either.", "At each structure's end our DFT code searched for a lower electronic state, with the net spin free. The atoms were held in that search, so it can miss a state that is lower only once they have moved. For the states that count it found none more than 0.03 eV lower.", "Last, this hybrid relaxed the defect straight from each supplied structure. At −3, −4 and −5 that gave the state that counts, whose gain on relaxing is from there.", "With r²SCAN, VASP also relaxed the states that are stable or nearly so in a larger supercell, of 252 atoms whose images lie 14.5 Å apart, and corrected them likewise. That changed their energies by −0.01 eV at +1, −0.02 eV at 0, +0.01 eV at −1, +0.07 eV at −2, +0.06 eV at −3, +0.15 eV at −4 and +0.22 eV at −5. HSE06 wasn't run in that cell, and its energies at those charges are given the same changes. Any other charge takes the change of the nearest one that was repeated without a trapped carrier. Where its own electron is spread and not trapped, that state takes the change of the one without it.", "As the Fermi level rises through the gap, the defect's charge seems to go from +1 to −1, then −3, then −5. (+1/−1) lies 5.74 eV above the valence-band top and 1.51 eV below the conduction-band bottom. It takes more than one electron at once (negative U), and there the charge 0 lies 0.93 eV higher. (−1/−3) isn't settled, and came out 6.52 eV above the valence-band top and 0.72 eV below the conduction-band bottom. It takes more than one electron at once (negative U), and there the charge −2 lies 0.76 eV higher. (−3/−5) isn't settled, and came out 6.88 eV above the valence-band top and 0.36 eV below the conduction-band bottom. It takes more than one electron at once (negative U), and there the charge −4 lies 0.37 eV higher.", "Counting from the valence-band top, the study from r²SCAN's energies, in the same gap, has (+1/−1) at 5.64 eV; (−1/−3) at 6.46 eV; (−3/−5) at 6.78 eV. Not all of that study's levels are settled.", "At a charge of +1, it has 4 O at 1.53 Å, where Si had 4 O at 1.62 Å. At a charge of −1, it has 3 O at 1.57 Å, where Si had 4 O at 1.62 Å (of which 1 O is now 2.84 Å away), and lies 1.1 Å off the site. At a charge of −3, it has 2 O at 1.61 Å, where Si had 4 O at 1.62 Å (of which 2 O are now 2.87 to 3.28 Å away), and lies 1.8 Å off the site. At a charge of −5, it has 1 O at 1.65 Å, where Si had 4 O at 1.62 Å (of which 3 O are now 2.67 to 3.66 Å away), and lies 2.2 Å off the site, and 2 O atoms have moved 0.7 to 0.8 Å off their sites.", "The defect's own relaxation in HSE06 gained 0.01 eV at +1, 0.02 eV at 0, 0.02 eV at −1, 0.02 eV at −2, 0.50 eV at −3, 0.45 eV at −4 and 0.66 eV at −5.", "The following capture's numbers are only for information, and aren't settled, since one of its two states isn't counted as stable. At a charge of −5 the defect can capture a hole from the valence-band top, which frees 6.52 eV. The atoms then move, by 6.0 amu^½ Å in mass-weighted distance, and give 1.89 eV to phonons, so the emission peaks at 4.63 eV. Of that relaxation, 0.34 eV is the correction for the cell's size, mostly for the ions' polarisation beyond it. The motion and its forces are only those within the cell. By the forces that set off that motion, the phonons' mean energy is 52 meV, and so the Huang–Rhys factor is 36. That makes the band 0.74 eV wide at half its height in the cold, and 0.84 eV at 300 K. The two states' parabolas cross 2.8 eV up, which is the classical barrier to capture without light. Any error in HSE06's gap passes into these energies. This capture is at the level (−4/−5), 6.52 eV above the valence-band top and 0.73 eV below the conduction-band bottom. That isn't among the levels above, since the state at a charge of −4 misses being stable by 0.37 eV where it comes nearest. In that state, with one unpaired electron and 55% of the atoms' spin on one Hf and one P, it has 2 O at 1.65 Å, where Si had 4 O at 1.62 Å (of which 2 O are now 2.92 to 3.35 Å away), and lies 1.9 Å off the site, and one O atom has moved 0.8 Å away from the defect's site.", "At a charge of +1 at least one starting structure didn't settle, or moved atoms too far out for this cell, and is left out. At a charge of −5 the correction for the cell's size is 3.6 eV. It takes the charge as a point, and hasn't been tested here at so high a charge, so what rests on that state is less sure than usual. The study stops at a charge of −5, though the defect may have room for more electrons. So a level may be missing where the Fermi level is high.", "HSE06 often makes so wide a gap too narrow, by a few tenths of an eV or, in the widest, by over 2 eV, so levels may lie further from one edge or both than is given, and one just inside the true gap may be missed."], "on DD-RSH-CAM": ["Our DFT code then relaxed the perfect cell and nine of the defect's structures in DD-RSH-CAM, on the same lattice. The perfect cell's atoms moved by up to 0.01 Å, which gained 0.30 eV, and the defect's structures were given the same moves beforehand. The valence-band top and the gap of 8.89 eV are DD-RSH-CAM's by our DFT code for the crystal's own cell, whose atoms were relaxed likewise, but on a k-mesh and with its symmetry kept. That narrowed the gap by 0.03 eV. DD-RSH-CAM's share of exact exchange falls from 100% at short range to 27% at long range, which is the inverse of the crystal's electronic permittivity, and is half way between at 0.3 Å. Where a band edge is made of d levels whose shell isn't full, DD-RSH-CAM's gap can be far too wide: by 1 to 3 eV in the monoxides from MnO to NiO (Liu et al., 2020, J. Phys.: Condens. Matter 32, 015502). In our tests it is 0.7 eV too wide in TiO₂, whose shell is empty, and in LiCoO₂, whose cobalt has no moment, it is 6.5 eV where HSE06 gives 4.2.", "The study in r²SCAN has these doubts. At a charge of −3, but for the move of the conduction-band bottom to HSE06's, electrons are bound hardly more deeply than in the perfect crystal, if at all, and may lie on the host. So that charge isn't counted. At a charge of −5, but for the move of the conduction-band bottom to HSE06's, electrons are bound hardly more deeply than in the perfect crystal, if at all, and may lie on the host. So that charge isn't counted. Whether a charge more negative than −1 is stable isn't known, since that turns on an energy that this method can't give. The hybrid started only from what was supplied, and from that study's structures, so a level beside a charge of −3 and −5 isn't settled here either.", "At each structure's end our DFT code searched for a lower electronic state, with the net spin free. The atoms were held in that search, so it can miss a state that is lower only once they have moved. For the states that count it found none more than 0.03 eV lower.", "Last, this hybrid relaxed the defect straight from each supplied structure. At −3, −4 and −5 that gave the state that counts, whose gain on relaxing is from there.", "With r²SCAN, VASP also relaxed the states that are stable or nearly so in a larger supercell, of 252 atoms whose images lie 14.5 Å apart, and corrected them likewise. That changed their energies by −0.01 eV at +1, −0.02 eV at 0, +0.01 eV at −1, +0.07 eV at −2, +0.06 eV at −3, +0.15 eV at −4 and +0.22 eV at −5. DD-RSH-CAM wasn't run in that cell, and its energies at those charges are given the same changes. Any other charge takes the change of the nearest one that was repeated without a trapped carrier. Where its own electron is spread and not trapped, that state takes the change of the one without it.", "As the Fermi level rises through the gap, the defect's charge seems to go from +1 to −1, then −3, then −5. (+1/−1) lies 6.94 eV above the valence-band top and 1.95 eV below the conduction-band bottom. It takes more than one electron at once (negative U), and there the charge 0 lies 1.04 eV higher. (−1/−3) isn't settled, and came out 7.73 eV above the valence-band top and 1.16 eV below the conduction-band bottom. It takes more than one electron at once (negative U), and there the charge −2 lies 0.80 eV higher. (−3/−5) isn't settled, and came out 8.03 eV above the valence-band top and 0.86 eV below the conduction-band bottom. It takes more than one electron at once (negative U), and there the charge −4 lies 0.38 eV higher.", "Counting from the valence-band top, the study from r²SCAN's energies, in HSE06's gap of 7.2 eV, has (+1/−1) at 5.64 eV; (−1/−3) at 6.46 eV; (−3/−5) at 6.78 eV. That puts (+1/−1) 1.61 eV, (−1/−3) 0.79 eV and (−3/−5) 0.46 eV below HSE06's conduction-band bottom. Not all of that study's levels are settled.", "At a charge of +1, it has 4 O at 1.52 Å, where Si had 4 O at 1.61 Å. At a charge of −1, it has 3 O at 1.56 Å, where Si had 4 O at 1.61 Å (of which 1 O is now 2.88 Å away), and lies 1.1 Å off the site. At a charge of −3, it has 2 O at 1.60 Å, where Si had 4 O at 1.61 Å (of which 2 O are now 2.89 to 3.31 Å away), and lies 1.8 Å off the site. At a charge of −5, it has 1 O at 1.63 Å, where Si had 4 O at 1.61 Å (of which 3 O are now 2.68 to 3.70 Å away), and lies 2.2 Å off the site, and 2 O atoms have moved 0.7 Å off their sites.", "The defect's own relaxation in DD-RSH-CAM gained 0.01 eV at +1, 0.01 eV at 0, 0.03 eV at −1, 0.04 eV at −2, 0.52 eV at −3, 0.48 eV at −4 and 0.69 eV at −5.", "The following capture's numbers are only for information, and aren't settled, since one of its two states isn't counted as stable. At a charge of −5 the defect can capture a hole from the valence-band top, which frees 7.65 eV. The atoms then move, by 6.2 amu^½ Å in mass-weighted distance, and give 1.98 eV to phonons, so the emission peaks at 5.67 eV. Of that relaxation, 0.34 eV is the correction for the cell's size, mostly for the ions' polarisation beyond it. The motion and its forces are only those within the cell. By the forces that set off that motion, the phonons' mean energy is 55 meV, and so the Huang–Rhys factor is 36. That makes the band 0.77 eV wide at half its height in the cold, and 0.87 eV at 300 K. The two states' parabolas cross 4.1 eV up, which is the classical barrier to capture without light. Any error in DD-RSH-CAM's gap passes into these energies. This capture is at the level (−4/−5), 7.65 eV above the valence-band top and 1.24 eV below the conduction-band bottom. That isn't among the levels above, since the state at a charge of −4 misses being stable by 0.38 eV where it comes nearest. In that state, with one unpaired electron and 59% of the atoms' spin on one Hf and one P, it has 2 O at 1.63 Å, where Si had 4 O at 1.61 Å (of which 2 O are now 2.93 to 3.37 Å away), and lies 1.9 Å off the site, and one O atom has moved 0.7 Å away from the defect's site.", "At a charge of +1 at least one starting structure didn't settle, or moved atoms too far out for this cell, and is left out. At a charge of −5 the correction for the cell's size is 3.6 eV. It takes the charge as a point, and hasn't been tested here at so high a charge, so what rests on that state is less sure than usual. The study stops at a charge of −5, though the defect may have room for more electrons. So a level may be missing where the Fermi level is high."]}, "run_times": ["HSE06 single point, with a search for lower states, in our DFT code, 2 runs (96 atoms): 658 to 1,323 s each on 8 vCPUs (AMD EPYC, Intel Xeon).", "HSE06 relaxation, with a search for lower states, in our DFT code, 10 runs (96 atoms): 410 to 2,693 s each on 8 vCPUs (AMD EPYC, Intel Xeon).", "HSE06 band edges of the host in our DFT code (12 atoms): 18 s on 16 vCPUs (AMD EPYC).", "HSE06 relaxation of the host's own cell in our DFT code (12 atoms): 39 s on 8 vCPUs (AMD EPYC).", "HSE06 band edges of the host in our DFT code (12 atoms): 88 s on 8 vCPUs (Intel Xeon).", "DD-RSH-CAM single point, with a search for lower states, in our DFT code, 2 runs (96 atoms): 839 to 1,263 s each on 8 vCPUs (AMD EPYC, Intel Xeon).", "DD-RSH-CAM relaxation, with a search for lower states, in our DFT code, 10 runs (96 atoms): 620 to 4,665 s each on 8 vCPUs (AMD EPYC, Intel Xeon).", "DD-RSH-CAM band edges of the host in our DFT code (12 atoms): 33 s on 16 vCPUs (AMD EPYC).", "DD-RSH-CAM relaxation of the host's own cell in our DFT code (12 atoms): 637 s on 8 vCPUs (Intel Xeon).", "DD-RSH-CAM band edges of the host in our DFT code (12 atoms): 148 s on 8 vCPUs (Intel Xeon).", "HSE06 single point of a reference in our DFT code, 2 runs (2 to 4 atoms): 11 to 20 s each on 8 vCPUs (AMD EPYC).", "r²SCAN single point, with a search for lower states, in our DFT code, 5 runs (96 atoms): 58 to 206 s each on 8 vCPUs (AMD EPYC, Intel Xeon).", "r²SCAN single point of a reference in our DFT code, 2 runs (2 to 4 atoms): 3 s each on 8 vCPUs (AMD EPYC).", "G₀W₀ of the host in our DFT code (12 atoms): 10 s on 16 vCPUs (AMD EPYC).", "G₀W₀ of a doped supercell in our DFT code, 4 runs (96 atoms): 77 to 207 s each on 16 vCPUs (AMD EPYC, Intel Xeon)."]}